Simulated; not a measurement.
{"formula": "PdPtF6", "space_group": "R-3", "property": "band gap", "method": {"name": "HSE06, without phonons or spin–orbit coupling", "program": "dft", "known_error": "In our one test on a magnet of a 4d or 5d metal HSE06's gap was about 2 eV wider than the measured one, and in 44 magnetic insulators of 3d metals it missed by 0.7 eV on average."}, "notes": ["The least direct gap is taken within one spin.", "Excitations within a partly filled d shell can absorb light far below this gap.", "Spin–orbit coupling, which is left out, may change this gap.", "Coordinates of k are in the reciprocal axes of the conventional cell.", "The remaining notes are on the crystal's structure and ground state.", "r²SCAN can choose the wrong magnetic order, or give one to a crystal that really has none."], "values": {"band_gap_eV": 3.16, "gap_type": "between opposite spins", "valence_top_at": "Γ", "conduction_bottom_at": "zone-boundary point k = (0, 0.5, 1)", "least_direct_gap_eV": 3.53, "least_direct_gap_at": "zone-boundary point k = (0, 0.5, 1)", "band_gap_with_spin_orbit_eV": null}, "structure": {"cell": {"a": 5.035, "c": 14.303}, "sites": [["Pd", "3a", 0, 0, 0], ["Pt", "3b", 0, 0, 0.5], ["F", "18f", 0.0102, 0.3193, 0.4206]], "relaxed_in": "r²SCAN", "starting_structure": "a measured one from the Crystallography Open Database"}, "ground_state": {"method": "r²SCAN", "program": "dft", "energy_above_hull_meV_per_atom": 0, "band_gap_eV": 1.54, "band_gap_with_spin_orbit_eV": 1.4, "magnetic_order": "ferromagnetic"}, "notes_on_the_results": {"notes": ["The valence top is in the majority spin, and the conduction bottom in the other.", "HSE06 with spin–orbit coupling isn't set up here for magnets. The change that the coupling makes in r²SCAN would leave a gap of 3.03 eV, but what it does to this partly filled shell there needn't hold in HSE06."]}, "run_times": {"this_property": ["HSE06 single point (8 atoms, 4×4×4 k-mesh, spin-polarised): 20 s on 16 vCPUs (Intel Xeon)."]}}